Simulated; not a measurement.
{"formula": "RuPS", "space_group": "P2_1/c", "property": "vacancy", "of": {"defect": "P vacancy", "charge": 0}, "method": {"name": "r²SCAN supercell, relaxed in a fixed cell", "program": "dft", "known_error": "In 25 pure metals the vacancy's energy was 0.3 eV from the measured one on average and up to 1.1 eV off, and five vacancies other than O's in compounds with a gap were 0.2 to 1.1 eV too low; no alloy or metallic compound was checked, and of magnetic compounds only two oxides, whose O vacancies were 0.3 and 0.9 eV too high."}, "notes": ["It is in a supercell of 72 atoms that repeats every 11.0 Å.", "In the compound the chemical potential of P is at most its element's, and wherever it is lower, the vacancy costs less by as much.", "Only the neutral defect was calculated, though in a crystal with a gap a charged one may cost less."], "caution": "The crystal's structure or ground state is in some doubt; see the notes after the results.", "values": {"formation_energy_with_its_atom_put_in_its_element_eV": 3.28, "the_same_with_no_atom_moved_eV": 3.64, "element_as": "black P (space group Cmce; measured enthalpies usually start from red P or else from white P, which lies higher)", "change_of_net_moment_muB": null}, "structure": {"cell": {"a": 5.747, "b": 5.772, "c": 5.812, "beta": 110.7}, "sites": [["Ru", "4e", 0.226, 0.0023, 0.2073], ["P", "4e", 0.3489, 0.1216, 0.6278], ["S", "4e", 0.1646, 0.6211, 0.309]], "relaxed_in": "r²SCAN", "starting_structure": "a calculated one from the Materials Project"}, "ground_state": {"method": "r²SCAN", "program": "dft", "energy_above_hull_meV_per_atom": 92, "magnetic_order": "none"}, "notes_on_the_results": {"notes": ["Relaxing moves the nearest atoms: 1 S by 0.15 Å inwards; 3 Ru by between 0.01 Å inwards and 0.11 Å outwards.", "It has no moment in this cell, where both spins share an odd number of electrons equally, though a lone vacancy would have at least one unpaired. The crystal's gap in r²SCAN is 0.69 eV, and the vacancy leaves 1.0 electrons in it, about 0.2 eV above the valence band, and 1.0 empty states in it, about 0.2 eV above the valence band.", "A learned potential (PET-OMat) gave DFT its first guess, and found no other low minimum by pushing the atoms around this vacancy.", "The remaining notes are on the crystal's structure and ground state.", "The crystal lies 92 meV per atom above another structure of this formula, one from our own calculations in space group P2_1/c too but with its atoms arranged differently.", "At its size, the gap in r²SCAN is typically 20 to 40% too narrow, by our tests, and can be under half the real one."]}, "run_times": {"this_property": ["The learned potential PET-OMat, relaxations of a supercell with a vacancy (71 atoms, 1 defect position): 27 s on 16 vCPUs (AMD EPYC).", "r²SCAN relaxation in a fixed cell, 2 runs (12 k-points, 5 steps): 29 s (71 atoms) and 45 s (72 atoms) on 16 vCPUs.", "r²SCAN single point, 5 runs: from 8 s (12 atoms, 288 k-points) to 1.7 min (71 atoms, 12 k-points, spin-polarised) on 16 vCPUs (Intel Xeon), summing to 5.3 min.", "r²SCAN single point (12 atoms, 72 k-points): 10 s on 4 vCPUs (Intel Xeon).", "Together these used 1.9 vCPU-hours.", "Its runs, timed or not, include those on the perfect crystal, but not any shared ones behind its element's energy."]}}